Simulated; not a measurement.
{"formula": "C5H5F3N2O3", "space_group": "P2_1/c", "property": "electric field gradients and quadrupole couplings", "method": {"name": "r²SCAN+rVV10", "program": "dft", "known_error": "In our tests on 74 crystals, 83 quadrupole couplings of various elements lay typically 10% from the measured ones, and within 25% four times in five, though small ones can be far off."}, "notes": ["The gradients are for atoms at rest. Vzz is the tensor's principal value of largest size. A coupling is the size of eQVzz/h, for the isotope's tabulated quadrupole moment Q (Stone, IAEA, INDC(NDS)-0833, 2021). A site's number counts its element's sites in the structure's order.", "Our tests had no ²H, and no ¹⁴N in a molecule. Where water or a CH₃, NH₃ or NH₄ group turns, a measured coupling is an average, and can be far smaller.", "The remaining notes are on the crystal's structure and ground state.", "In a crystal of molecules, the gap in r²SCAN+rVV10 was typically 35 to 45% narrower than by G₀W₀ in our tests."], "caution": "Some of these results are doubtful; see the notes after them.", "values": {"sites": {"C1": {"Vzz_1e21_V_per_m2": 2.29, "asymmetry": 0.5}, "C2": {"Vzz_1e21_V_per_m2": -3.63, "asymmetry": 0.02}, "C3": {"Vzz_1e21_V_per_m2": -2.61, "asymmetry": 0.43}, "C4": {"Vzz_1e21_V_per_m2": 1.45, "asymmetry": 0.65}, "C5": {"Vzz_1e21_V_per_m2": 3.1, "asymmetry": 0.91}, "H1": {"Vzz_1e21_V_per_m2": 2.11, "asymmetry": 0.29, "isotope": "2H", "quadrupole_coupling_size_MHz": 0.146, "highest_NQR_line_MHz": 0.12}, "H2": {"Vzz_1e21_V_per_m2": 2.71, "asymmetry": 0.2, "isotope": "2H", "quadrupole_coupling_size_MHz": 0.187, "highest_NQR_line_MHz": 0.15}, "H3": {"Vzz_1e21_V_per_m2": 3.35, "asymmetry": 0.15, "isotope": "2H", "quadrupole_coupling_size_MHz": 0.231, "highest_NQR_line_MHz": 0.182}, "H4": {"Vzz_1e21_V_per_m2": 2.92, "asymmetry": 0.08, "isotope": "2H", "quadrupole_coupling_size_MHz": 0.202, "highest_NQR_line_MHz": 0.155}, "H5": {"Vzz_1e21_V_per_m2": 3.78, "asymmetry": 0.13, "isotope": "2H", "quadrupole_coupling_size_MHz": 0.261, "highest_NQR_line_MHz": 0.205}, "O1": {"Vzz_1e21_V_per_m2": -11.8, "asymmetry": 0.93, "isotope": "17O", "quadrupole_coupling_size_MHz": 7.3, "highest_NQR_line_MHz": 1.95}, "O2": {"Vzz_1e21_V_per_m2": -14.4, "asymmetry": 0.72, "isotope": "17O", "quadrupole_coupling_size_MHz": 8.91, "highest_NQR_line_MHz": 2.47}, "O3": {"Vzz_1e21_V_per_m2": -14.3, "asymmetry": 0.35, "isotope": "17O", "quadrupole_coupling_size_MHz": 8.84, "highest_NQR_line_MHz": 2.59}, "N1": {"Vzz_1e21_V_per_m2": -5.71, "asymmetry": 0.74, "Vzz_axis": "at 89° to the line to its nearest atom, an H", "isotope": "14N", "quadrupole_coupling_size_MHz": 2.82, "highest_NQR_line_MHz": 2.64}, "N2": {"Vzz_1e21_V_per_m2": -5.76, "asymmetry": 0.52, "Vzz_axis": "at 90° to the line to its nearest atom, an H", "isotope": "14N", "quadrupole_coupling_size_MHz": 2.85, "highest_NQR_line_MHz": 2.51}, "F1": {"Vzz_1e21_V_per_m2": 27.6, "asymmetry": 0.02}, "F2": {"Vzz_1e21_V_per_m2": 27.3, "asymmetry": 0.03}, "F3": {"Vzz_1e21_V_per_m2": 27.6, "asymmetry": 0.02}}}, "structure": {"cell": {"a": 4.891, "b": 7.003, "c": 20.056, "beta": 93.71}, "sites": [["C", "4e", 0.0169, 0.2439, 0.0547], ["C", "4e", 0.0566, 0.1046, 0.3133], ["C", "4e", 0.1267, 0.5691, 0.8552], ["C", "4e", 0.3221, 0.6943, 0.84], ["C", "4e", 0.3592, 0.6348, 0.3794], ["H", "4e", 0.1837, -0.0061, 0.5813], ["H", "4e", 0.1877, 0.4936, 0.4585], ["H", "4e", 0.4208, 0.7087, 0.5884], ["H", "4e", 0.4481, 0.6711, 0.7986], ["H", "4e", 0.4437, 0.1736, 0.4658], ["O", "4e", 0.1693, 0.2171, 0.0088], ["O", "4e", 0.4125, 0.6676, 0.0654], ["O", "4e", 0.4665, 0.0122, 0.1294], ["N", "4e", 0.0362, 0.0953, 0.593], ["N", "4e", 0.1792, 0.6158, 0.4298], ["F", "4e", 0.0337, 0.2618, 0.3505], ["F", "4e", 0.1888, 0.5768, 0.2202], ["F", "4e", 0.2401, 0.1377, 0.2685]], "relaxed_in": "r²SCAN+rVV10", "starting_structure": "a measured one from the Crystallography Open Database"}, "ground_state": {"method": "r²SCAN+rVV10", "program": "dft", "energy_above_hull_meV_per_atom": 155, "magnetic_order": "none"}, "notes_on_the_results": {"notes": ["By Löwdin's projections, N1's p orbital along the axis of Vzz holds 1.53 electrons, and the two across it 1.25 each on average; N2's p orbital along the axis of Vzz holds 1.54 electrons, and the two across it 1.26 each on average. These counts move charge from anions to cations, so they compare only between sites with like neighbours, and to about 0.03 electron. In our tests such counts followed large changes of a gradient, but not always those of about 10%.", "Where the asymmetry is near 1, Vzz's sign and axis say little.", "The remaining notes are on the crystal's structure and ground state.", "Its volume ends 7% smaller than in the measured structure from which it began. The calculation leaves out thermal and zero-point expansion."]}, "run_times": {"this_property": ["r²SCAN+rVV10 single point with electric field gradients (72 atoms, 60 k-points): 45 s on 16 vCPUs (Intel Xeon).", "r²SCAN+rVV10 single point (72 atoms, 60 k-points): 66 s on 16 vCPUs (Intel Xeon).", "Together these used 30 vCPU-minutes."]}}